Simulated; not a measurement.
{"formula": "SrGa2S4", "space_group": "Cccm", "property": "phonon spectrum", "method": {"name": "harmonic phonons by finite displacements in r²SCAN", "program": "The DFT code for the forces and phonopy 4.13 for the interpolation, with our own scripts for the force constants and sums", "known_error": "In our tests of r²SCAN on insulators without moments, the highest optical frequency at Γ, without any longitudinal shift, was typically 1.3% from the measured one (91 crystals) and the entropy at 298 K 1.2% (62), with nine in ten within about 6 and 4%, but one soft polar mode was 30% too low."}, "notes": ["The force constants are from frozen waves at 6 distinct wavevectors, on a superlattice that is at least 12 Å across.", "The LO–TO splitting is from Born charges and ε∞ found by perturbation theory with r²SCAN.", "The sums over the modes are given whether or not the crystal survives to each temperature, and leave out anharmonicity and thermal expansion.", "An instability between the calculated wavevectors could be missed, as could a weak one to a uniform strain.", "The Debye temperature is that of a Debye spectrum with the same mean frequency, and can lie far from the usual one, which rests on the sound waves.", "The dispersion's lines are in the reciprocal axes of the conventional cell, and run from Γ up to the wave that doubles the primitive cell. A point with * is interpolated, which is least sure for the lowest branches, and can make a real mode imaginary. At ζ = 0 the longitudinal modes have their shift for that direction.", "Wavevectors q are in the reciprocal axes of the conventional cell. After ≡ comes the shortest equivalent one.", "The remaining notes are on the crystal's structure and ground state.", "A real form can lie above another if it is made at high pressure or temperature. DFT can also misrank two forms, as r²SCAN puts rutile above anatase, and hcp Co above bcc.", "The gap in r²SCAN is typically 20 to 30% too narrow, by our tests."], "caution": "The crystal's structure or ground state is in some doubt; see the notes after the results.", "values": {"has_imaginary_modes": false, "highest_frequency_cm-1": 406, "optical_frequencies_at_gamma_cm-1": [61, 63, 65, 79, 84, 87, 101, 110, 113, 115, 116, 119, 135, 149, 158, 180, 192, 199, 200, 204, 208, 218, 222, 282, 285, 290, 299, 299, 299, 305, 309, 340, 345, 346, 356, 357, 378, 401, 406], "frequencies_at_zone_boundary_cm-1": {"q = (0, 0, 1/2)": [36, 36, 37, 37, 61, 61, 77, 77, 97, 97, 110, 110, 118, 118, 128, 128, 154, 154, 186, 186, 200, 200, 218, 218, 220, 220, 283, 283, 294, 294, 299, 299, 308, 308, 346, 346, 356, 356, 378, 378, 403, 403], "q = (1/2, 1/2, 0)": [53, 61, 63, 79, 87, 88, 91, 93, 94, 97, 113, 114, 117, 118, 147, 154, 157, 160, 164, 166, 177, 184, 197, 197, 199, 205, 293, 295, 298, 299, 303, 318, 326, 327, 346, 355, 357, 358, 373, 380, 384, 398], "q = (1/2, 1/2, 1/2)": [57, 66, 72, 73, 79, 82, 92, 94, 98, 102, 112, 113, 116, 117, 149, 152, 154, 162, 164, 171, 172, 181, 197, 198, 200, 207, 294, 295, 299, 300, 304, 319, 322, 324, 346, 357, 358, 360, 374, 379, 388, 393], "q = (1, 0, 0) ≡ (0, 1, 0)": [62, 66, 70, 73, 75, 77, 79, 79, 91, 104, 108, 109, 110, 124, 127, 131, 134, 153, 193, 195, 197, 199, 204, 207, 221, 228, 286, 287, 290, 292, 300, 307, 307, 313, 340, 353, 354, 372, 377, 384, 392, 400], "q = (1, 0, 1/2) ≡ (0, 1, 1/2)": [69, 69, 71, 71, 73, 73, 77, 77, 108, 108, 109, 109, 111, 111, 122, 122, 146, 146, 191, 191, 202, 202, 206, 206, 225, 225, 287, 287, 291, 291, 302, 302, 312, 312, 353, 353, 358, 358, 381, 381, 397, 397]}, "dispersion_cm-1": {"(ζ, 0, 0)": {"ζ = 0": [0, 0, 0, 61, 63, 65, 79, 87, 89, 101, 110, 113, 115, 116, 119, 135, 149, 158, 180, 192, 200, 200, 204, 208, 218, 222, 285, 290, 298, 299, 299, 305, 309, 324, 340, 347, 356, 357, 378, 387, 401, 406], "ζ = 1/2*": [58, 64, 67, 70, 76, 88, 93, 94, 102, 105, 106, 110, 116, 120, 144, 153, 158, 162, 163, 168, 178, 180, 195, 199, 202, 202, 292, 293, 298, 299, 313, 314, 321, 330, 350, 351, 356, 356, 376, 378, 386, 399], "ζ = 1": [62, 66, 70, 73, 75, 77, 79, 79, 91, 104, 108, 109, 110, 124, 127, 131, 134, 153, 193, 195, 197, 199, 204, 207, 221, 228, 286, 287, 290, 292, 300, 307, 307, 313, 340, 353, 354, 372, 377, 384, 392, 400]}, "(0, ζ, 0)": {"ζ = 0": [0, 0, 0, 61, 63, 65, 79, 84, 87, 101, 113, 115, 116, 119, 123, 135, 149, 158, 180, 192, 199, 204, 208, 218, 219, 222, 282, 289, 290, 299, 299, 299, 305, 310, 340, 345, 356, 357, 378, 381, 401, 406], "ζ = 1/2*": [37, 40, 60, 67, 69, 73, 73, 84, 100, 104, 105, 113, 115, 117, 126, 127, 141, 156, 187, 192, 196, 207, 208, 210, 220, 225, 285, 288, 290, 294, 300, 304, 306, 312, 340, 354, 355, 362, 375, 382, 398, 403], "ζ = 1": [62, 66, 70, 73, 75, 77, 79, 79, 91, 104, 108, 109, 110, 124, 127, 131, 134, 153, 193, 195, 197, 199, 204, 207, 221, 228, 286, 287, 290, 292, 300, 307, 307, 313, 340, 353, 354, 372, 377, 384, 392, 400]}, "(0, 0, ζ)": {"ζ = 0": [0, 0, 0, 61, 63, 65, 79, 84, 87, 101, 110, 113, 116, 119, 125, 135, 149, 158, 180, 192, 199, 200, 204, 218, 222, 229, 282, 285, 290, 299, 299, 299, 305, 309, 345, 347, 356, 357, 378, 378, 401, 406], "ζ = 1/4*": [18, 19, 33, 52, 52, 71, 80, 82, 87, 101, 110, 112, 116, 119, 126, 133, 150, 157, 182, 190, 200, 200, 209, 218, 222, 226, 282, 284, 291, 297, 299, 299, 306, 309, 345, 346, 356, 356, 378, 378, 402, 405], "ζ = 1/2": [36, 36, 37, 37, 61, 61, 77, 77, 97, 97, 110, 110, 118, 118, 128, 128, 154, 154, 186, 186, 200, 200, 218, 218, 220, 220, 283, 283, 294, 294, 299, 299, 308, 308, 346, 346, 356, 356, 378, 378, 403, 403]}}, "density_of_states": {"bin_width_cm-1": 25, "percent_of_modes": [0, 2, 9, 11, 14, 4, 5, 10, 8, 0, 0, 9, 10, 3, 9, 6, 1]}, "mean_frequency_cm-1": 208, "mean_frequency_by_element_cm-1": {"Sr": 100, "Ga": 184, "S": 248}, "debye_temperature_of_the_mean_frequency_K": 400, "widest_gap_cm-1": 53, "branch_groups": [{"branches": 26, "range_cm-1": [0, 229], "kinetic_energy_percent": {"S": 45, "Ga": 32, "Sr": 23}}, {"branches": 8, "range_cm-1": [282, 333], "kinetic_energy_percent": {"S": 80, "Ga": 20}}, {"branches": 8, "range_cm-1": [340, 406], "kinetic_energy_percent": {"S": 75, "Ga": 25}}], "zero_point_energy_meV_per_atom": 38.7, "vibrational_free_energy_meV_per_atom": {"50 K": 38, "100 K": 35, "200 K": 18, "298 K": -9, "600 K": -132, "1000 K": -355}, "vibrational_entropy_J_per_K_mol_atoms": {"50 K": 3.3, "100 K": 10.0, "200 K": 21.8, "298 K": 30.4, "600 K": 46.9, "1000 K": 59.4}, "isochoric_heat_capacity_J_per_K_mol_atoms": {"50 K": 6.4, "100 K": 13.4, "200 K": 20.2, "298 K": 22.5, "600 K": 24.3, "1000 K": 24.7}, "isochoric_specific_heat_at_298_K_J_per_g_K": 0.444, "mean_on_site_force_constant_N_per_m": {"Sr": 59, "Ga": 191, "S": 135}, "rms_displacement_along_one_axis_at_298_K_Å": {"Sr": 0.114, "Ga": 0.1, "S": 0.103}, "rms_displacement_along_one_axis_at_0_K_Å": {"Sr": 0.047, "Ga": 0.044, "S": 0.053}, "rms_displacement_by_axis_at_298_K_Å": {"Sr": {"a": 0.128, "b": 0.107, "c": 0.104}, "Ga": {"a": 0.08, "b": 0.108, "c": 0.109}, "S": {"a": 0.096, "b": 0.107, "c": 0.105}}}, "structure": {"cell": {"a": 6.023, "b": 10.508, "c": 10.562}, "sites": [["Sr", "4a", 0, 0, 0.25], ["Ga", "8l", 0.0012, 0.2629, 0], ["S", "8k", 0.25, 0.25, 0.1636], ["S", "8l", 0.2318, 0.9133, 0]], "relaxed_in": "r²SCAN", "starting_structure": "a calculated one from the Materials Project"}, "ground_state": {"method": "r²SCAN", "program": "dft", "energy_above_hull_meV_per_atom": 14, "magnetic_order": "none"}, "notes_on_the_results": {"notes": ["The optical frequencies at Γ are without the shift of the longitudinal modes, which takes none above the highest.", "The zone's boundary is listed only where a wave doubles the cell. The softest mode there has 39% of its kinetic energy on Ga, 37% on S and 23% on Sr, and moves the atoms mostly along b.", "The remaining notes are on the crystal's structure and ground state.", "The crystal lies 14 meV per atom above another structure of this formula, one from the Materials Project in space group Fddd."]}, "run_times": {"this_property": ["r²SCAN single point, 15 runs (14 atoms, 64 k-points): 23 to 59 s each on 4 vCPUs (AMD EPYC), summing to 10 min.", "r²SCAN single point, 43 runs (28 atoms, 32 k-points): 14 to 27 s each on 16 vCPUs (AMD EPYC), summing to 15 min.", "r²SCAN DFPT permittivity and Born charges with their ground state (14 atoms, 32 k-points, further k-points of its own for the field's response): 16 s on 16 vCPUs (AMD EPYC).", "phonopy, phonon spectrum and thermal properties from given force constants (14 atoms): 4 s on 4 vCPUs (AMD EPYC).", "phonopy, phonon density of states from given force constants (14 atoms): 2 s on 4 vCPUs (AMD EPYC).", "phonopy, phonon dispersion from given force constants (14 atoms): 2 s on 4 vCPUs (AMD EPYC).", "Together these used 4.8 vCPU-hours."]}}